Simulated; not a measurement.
{"formula": "La4PS3", "space_group": "Pm-3m", "property": "relaxed structure and formation energy", "method": {"name": "r²SCAN+rVV10", "program": "dft"}, "notes": ["A learned potential took the relaxation's first steps, and DFT finished it. No distortion of lower symmetry was looked for, except any that an order of spins or orbitals brings, so the crystal may be unstable against one.", "The hull is built from a list of measured and predicted phases of these elements, in the same method. Most of those were relaxed by a learned potential and then loosely by DFT, which in a few left the potential's cell as it was.", "The states at the Fermi level are averaged over about 0.1 eV.", "A label such as La1 counts that element's sites, in the structure's order.", "The formation energy is relative to double hcp La, black P (measured enthalpies usually start from red P or else from white P, which lies higher) and orthorhombic S₈."], "values": {"formation_energy_eV_per_atom": -2.339, "energy_above_hull_meV_per_atom": 0, "cohesive_energy_eV_per_atom": 6.05, "band_gap_eV": 0.0, "states_at_fermi_level_per_eV_per_atom": 0.45, "unenhanced_sommerfeld_coefficient_mJ_per_K2_per_mol_of_atoms": 1.07, "density_g_per_cm3": 5.49, "volume_Å3_per_atom": 25.82, "magnetic_order": "none", "dimensions_of_bonding": 3, "is_polar": false, "nearest_neighbours_Å": {"La–P": 2.96, "La–S": 2.96}, "neighbours": {"La1": "6 S at 2.96 Å [LaS₆ octahedron]", "La2": "2 P at 2.96 Å and 4 S at 2.96 Å [LaP₂S₄ octahedron]", "P": "6 La at 2.96 Å", "S": "6 La at 2.96 Å"}, "lowest_mixture_of_other_formulas": [{"formula": "La3PS2", "space_group": "Immm", "share_of_atoms": 0.5, "formation_energy_eV_per_atom": -2.296, "structure_is_from": "Alexandria"}, {"formula": "La6PS5", "space_group": "C2/m", "share_of_atoms": 0.5, "formation_energy_eV_per_atom": -2.383, "structure_is_from": "Alexandria"}], "energy_above_that_mixture_meV_per_atom": 0}, "structure": {"cell": {"a": 5.911}, "sites": [["La", "1a", 0, 0, 0], ["La", "3c", 0, 0.5, 0.5], ["P", "1b", 0.5, 0.5, 0.5], ["S", "3d", 0.5, 0, 0]], "relaxed_in": "r²SCAN+rVV10", "before_relaxation": {"source": "a calculated one from the Alexandria database", "space_group": "Pm-3m", "cell": {"a": 5.919}, "sites": [["La", "1a", 0, 0, 0], ["La", "3c", 0, 0.5, 0.5], ["P", "1b", 0.5, 0.5, 0.5], ["S", "3d", 0.5, 0, 0]]}}, "notes_on_the_results": {"notes": ["Through its 6 S, La1 shares edges with 12 La, and corners with 6 La (La–S–La 180°). Through its 2 P and 4 S, La2 shares edges with 12 La, and corners with 6 La (La–P/S–La 180°).", "Another structure of this formula, one from Alexandria in space group I4/mmm, lies 1 meV per atom above the crystal, which counts as a tie, and has nearly the same volume.", "No lower state came from starting with parallel spins."], "on_the_method": {"known_error": "On compounds with a large volume per atom in our tests, it missed measured formation enthalpies by 0.06 eV per atom and volumes by 1.7% on average. Its competing phases and elements may have used any of our builds. Put on one zero, their energies agreed within 0.13 meV per atom in nine of ten, but about one magnetic run in fifty ended in another state."}}, "run_times": {"relaxation_and_ground_state": ["The learned potential PET-MAD, first guess at the structure, which DFT may not use (8 atoms): 10 s on 4 vCPUs (AMD EPYC).", "r²SCAN+rVV10 single point, 5 runs (8 atoms): from 8 s (54 k-points, spin-polarised) to 12 s (500 k-points) on 4 vCPUs (AMD EPYC), summing to 49 s.", "r²SCAN+rVV10 relaxation (8 atoms, 256 k-points, 4 steps): 12 s on 4 vCPUs (AMD EPYC).", "r²SCAN+rVV10 single point with band energies (8 atoms, 256 k-points, bands at 72 k-points): 14 s on 4 vCPUs (AMD EPYC).", "Together these used 5.7 vCPU-minutes."]}}